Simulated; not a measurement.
{"formula": "Ca2NiGe3", "space_group": "Fmmm", "property": "relaxed structure and formation energy", "method": {"name": "r²SCAN", "program": "dft", "known_error": "On alloys and other crystals with few anions or none in our tests, it missed measured formation enthalpies by 0.05 eV per atom and volumes by 1.5% on average. Its competing phases and elements may have used any of our builds. Put on one zero, their energies agreed within 0.13 meV per atom in nine of ten, but about one magnetic run in fifty ended in another state."}, "notes": ["A learned potential took the relaxation's first steps, and DFT finished it. No distortion of lower symmetry was looked for, except any that an order of spins or orbitals brings, so the crystal may be unstable against one.", "The hull is built from a list of measured and predicted phases of these elements, in the same method. Most of those were relaxed by a learned potential and then loosely by DFT, which in a few left the potential's cell as it was.", "In our tests the cohesive energies of 22 transition metals missed by 0.4 eV per atom on average, and a compound carries its elements' errors in proportion.", "The states at the Fermi level are averaged over about 0.1 eV.", "A label such as Ca1 counts that element's sites, in the structure's order.", "The formation energy is relative to fcc Ca, ferromagnetic fcc Ni and diamond Ge.", "Our list of phases has no other structure of this formula, so none was compared."], "values": {"formation_energy_eV_per_atom": -0.616, "energy_above_hull_meV_per_atom": 15, "cohesive_energy_eV_per_atom": 4.03, "band_gap_eV": 0.0, "states_at_fermi_level_per_eV_per_atom": 0.39, "unenhanced_sommerfeld_coefficient_mJ_per_K2_per_mol_of_atoms": 0.92, "density_g_per_cm3": 4.68, "volume_Å3_per_atom": 21.12, "magnetic_order": "none", "dimensions_of_bonding": 3, "is_polar": false, "nearest_neighbours_Å": {"Ni–Ge": 2.27, "Ca–Ge": 3.18}, "neighbours": {"Ca1": "8 Ge at 3.18 Å and 4 Ni at 3.21 Å", "Ca2": "10 Ge (4 at 3.18 and 6 at 3.28 Å) and 2 Ni at 3.23 Å", "Ni": "3 Ge at 2.27 Å and 6 Ca (4 at 3.21 and 2 at 3.23 Å)", "Ge1": "1 Ni at 2.27 Å, 2 Ge at 2.47 Å and 6 Ca (4 at 3.18 and 2 at 3.28 Å)", "Ge2": "1 Ni at 2.27 Å, 2 Ge at 2.47 Å and 6 Ca (4 at 3.18 and 2 at 3.28 Å)"}, "lowest_mixture_of_other_formulas": [{"formula": "CaNiGe2", "space_group": "Cmcm", "share_of_atoms": 0.667, "formation_energy_eV_per_atom": -0.57, "structure_is_from": "the Materials Project"}, {"formula": "CaGe", "space_group": "Cmcm", "share_of_atoms": 0.333, "formation_energy_eV_per_atom": -0.757, "structure_is_from": "the Materials Project"}], "energy_above_that_mixture_meV_per_atom": 15}, "structure": {"cell": {"a": 8.214, "b": 8.673, "c": 14.228}, "sites": [["Ca", "8f", 0.25, 0.25, 0.25], ["Ca", "8h", 0, 0.2488, 0], ["Ni", "8i", 0, 0, 0.3328], ["Ge", "8i", 0, 0, 0.1734], ["Ge", "16n", 0.239, 0, 0.4132]], "relaxed_in": "r²SCAN", "before_relaxation": {"source": "a calculated one from the Alexandria database", "space_group": "Fmmm", "cell": {"a": 8.298, "b": 8.689, "c": 14.393}, "sites": [["Ca", "8f", 0.25, 0.25, 0.25], ["Ca", "8h", 0, 0.2485, 0], ["Ni", "8i", 0, 0, 0.3327], ["Ge", "8i", 0, 0, 0.1732], ["Ge", "16n", 0.2388, 0, 0.4134]]}}, "notes_on_the_results": {"notes": ["The relaxed crystal is itself among the listed phases, one from Alexandria.", "No lower state came from starting with parallel or opposed spins."]}, "run_times": {"relaxation_and_ground_state": ["The learned potential PET-OMat, first guess at the structure, which DFT may not use (12 atoms): 8 s on 4 vCPUs (AMD EPYC).", "r²SCAN single point, 7 runs (12 atoms): from 12 s (144 k-points, light settings) to 37 s (147 k-points, spin-polarised, light settings) on 4 vCPUs (AMD EPYC), summing to 2.6 min.", "r²SCAN single point, 5 runs: from 13 s (12 atoms, 360 k-points) to 18 s (24 atoms, 72 k-points, spin-polarised, light settings) on 16 vCPUs (AMD EPYC), summing to 77 s.", "r²SCAN relaxation (12 atoms, 189 k-points, 4 steps): 9 s on 16 vCPUs (AMD EPYC).", "r²SCAN single point with band energies (12 atoms, 192 k-points, bands at 160 k-points): 17 s on 16 vCPUs (AMD EPYC).", "Together these used 38 vCPU-minutes."]}}